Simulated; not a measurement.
{"formula": "Y2Te3", "space_group": "R-3m", "property": "point defect", "of": {"defect": "Mg on Y's site"}, "method": {"name": "r²SCAN+rVV10 supercell at one k-point, searched from several starting structures in PBEsol, corrected for its size, and set against HSE06's band edges", "program": "VASP 6.6.1, with our DFT code for the band edges and the permittivity, and pydefect 0.10.1 for the correction", "known_error": "Twenty-four acceptors' levels were 0.26 eV from measured ones on average, and mostly too deep; formation energies were 0.5 eV off for Schottky and Frenkel pairs, nearly all in halides, and a like calculation of neutral oxygen vacancies was 0.8 eV off."}, "notes": ["Charges from +3 to −1 were calculated, in a supercell of 50 atoms whose images lie 11.5 Å apart. There, at one mean-value k-point, away from Γ, VASP relaxed 14 defect structures with PBEsol, and then, with r²SCAN+rVV10, the best at each charge that the defect held. A relaxation stops, often at its first step in the second functional, once it is predicted to gain under 4 meV more in the first or 8 meV in the second, and that gain is counted. One that runs out of steps may have up to 50 meV left. The size correction (after Kumagai and Oba) uses a static permittivity of 7.7 to 17.2 by axis.", "Only the nearest neighbours are listed, so longer bonds may be left out.", "The remaining notes are on the crystal's structure and ground state.", "The gap in r²SCAN+rVV10 is typically 20 to 30% too narrow, by our tests.", "With spin–orbit coupling a gap in r²SCAN+rVV10 is usually too narrow, so it needn't be nearer the real one than the gap without."], "caution": "Some of these results are doubtful; see the notes after them.", "values": {"host_band_gap_eV": 1.51, "stable_charges": [0, -1], "transition_levels": [{"charges": "0/-1", "above_valence_band_eV": 0.05, "below_conduction_band_eV": 1.46, "kind": "shallow acceptor"}], "formation_energy_with_fermi_level_at_valence_band_top_eV": {"+1": 1.94, "0": 1.4, "-1": 1.45}, "formation_energy_with_fermi_level_in_mid_gap_eV": 0.7, "growth_for_these_energies": {"favours_the_defect": "most", "chemical_potentials_from_elements_at_0_K_eV": {"Mg": -2.02, "Y": -3.55}, "in_equilibrium_with": ["solid YTe₂ from Alexandria", "solid Y₂MgTe₄ (structure by analogy)"]}}, "structure": {"cell": {"a": 4.365, "c": 31.413}, "sites": [["Y", "6c", 0, 0, 0.3969], ["Te", "3a", 0, 0, 0], ["Te", "6c", 0, 0, 0.2196]], "relaxed_in": "r²SCAN+rVV10", "starting_structure": "a calculated one from the Alexandria database"}, "ground_state": {"method": "r²SCAN+rVV10", "program": "our DFT code", "energy_above_hull_meV_per_atom": 74, "magnetic_order": "none"}, "notes_on_the_results": {"notes": ["Aligned by the mean electrostatic potential, HSE06's valence-band top lies 0.20 eV below r²SCAN+rVV10's, and its conduction-band bottom 0.10 eV above r²SCAN+rVV10's, whose gap is 1.22 eV with the supercell's settings. These values leave out spin–orbit coupling, which narrows the ground state's gap by 0.21 eV. Unless it is said below, a deep level stays put while those edges move, so its depth changes by that edge's shift.", "The level (0/−1) is shallow: no deeper state of its hole was found by a search that began in PBEsol, and a hydrogen-like model with a calculated band mass of 0.65 free-electron masses binds it by roughly 0.051 eV. No positive state was found to be stable in the gap (though the crossing (+1/−1) lies only 0.24 eV inside the valence band).", "At a charge of −1, it has 3 Te at 2.75 Å, where Y had 6 Te at 2.97 to 3.22 Å (of which 3 Te are now 3.58 to 3.70 Å away), and lies 0.7 Å off the site.", "At a charge of +1 it or the atoms near it can rearrange, but the best such structure that was found misses being stable by 0.53 eV where it comes nearest: it has 5 Te at 2.74 to 2.94 Å, where Y had 6 Te at 2.97 to 3.22 Å (of which 1 Te is now 3.70 Å away), and lies 0.6 Å off the site, and 2 Te atoms have moved 0.7 Å towards the defect's site, and two Te have formed a bond of 2.90 Å.", "With the Fermi level at the valence-band top, the formation energy is 2.42 eV at a charge of +2. By these runs that charge is never stable, and in a larger cell the defect may not keep it.", "With the Fermi level less than 0.06 eV below the conduction-band bottom its energy is below zero, so it would form until it had pushed the Fermi level back.", "The remaining notes are on the crystal's structure and ground state.", "The crystal lies 74 meV per atom above another structure of this formula, one from the Materials Project in space group Fddd."]}, "run_times": {"this_property": ["Our DFT code, r²SCAN single point, 2 runs (5 atoms): 5 s (64 k-points) and 9 s (338 k-points) on 4 vCPUs (Intel Xeon).", "Our DFT code, r²SCAN single point with band energies, 4 runs (5 atoms): from 7 s (64 k-points, bands at 19 k-points) to 9 s (64 k-points, bands at 49 k-points) on 4 vCPUs (Intel Xeon), summing to 31 s.", "Our DFT code, HSE06 single point with band energies (5 atoms, 100 k-points, bands at 4 k-points): 80 s on 16 vCPUs (Intel Xeon).", "Our DFT code, r²SCAN DFPT Γ-point phonons, permittivity and Born charges with their ground state (5 atoms, 100 k-points, 500-point k-mesh for the density and further k-points of its own for the field's response): 71 s on 16 vCPUs (Intel Xeon).", "pydefect, finite-size charge corrections, 18 runs: 1 to 3 s each on 4 vCPUs (AMD EPYC), summing to 36 s.", "Its runs, timed or not, include those on the perfect crystal, and any on an element, but not those behind its hull of competing phases."]}}